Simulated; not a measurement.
{"step": "SiH2I2* → SiH2I* + I*", "covered_by": "CH3*, 6 in the cell, or 3.8 a nm²", "face": "PtSi(011)", "about": "Part of a network of reactions for the thermal atomic layer deposition of PtSi on itself. The slab was cut from the crystal at rev-vdW-DF2's lattice (a = 5.657, b = 3.626, c = 5.967 Å), and is 8.2 Å thick, with its lowest 50% of atoms held and Si outermost. In rev-vdW-DF2 it had the lowest surface energy of 37 endings of 9 low-index faces that aren't polar, each in its smallest cell, at chemical potentials midway between those of the film's equilibria with its two neighbouring solids. In rev-vdW-DF2's tests of this slab with Cl, CO and an adatom, a finer k-mesh than the energies' moved an energy of adsorption by up to 0.02 eV (1.4%), and more held layers by 0.11 eV (9.7%), where the percentages are of those energies' mean size.", "method": "Plane-wave PAW DFT in our DFT code. rev-vdW-DF2 made the structures and vibrations, from starts that learned potentials proposed, and r²SCAN+rVV10, optB88-vdW and RPBE are single points on those structures. optB88-vdW is close kin to rev-vdW-DF2, so their agreement shows little. RPBE has no dispersion, so it binds large fragments too weakly, to the slab and to each other. A star marks what is adsorbed. Energies are electronic, with no zero-point energy unless they say so. PET-MAD ran with D3 dispersion. The slab is Pt48Si48, with its lowest 48 atoms held, in a cell of 1.58 nm² by 25 Å, with a dipole correction. Its k-mesh is 2×2 shifted for structures and 2×2 shifted for energies, which are extrapolated from a Gaussian smearing of 0.2 eV. Each energy had a search for lower electronic states. rev-vdW-DF2's also tested for a magnet, and the other methods have spin only where it found one. In a bond or a structure the slab's atoms are marked (s) and the layer's (l), and z is from the slab's highest atom under the layer alone. Atoms count as bonded within 1.22 times the sum of their covalent radii plus 0.1 Å, and hollows of different stacking aren't told apart. Wavenumbers are with the slab held still, so by the reduced mass the stretch of a bond to one of its atoms is too low, by up to about half where that atom is much the lighter. The layer is held still too, so the stretch of a heavy atom's bond to one of its light atoms can be several times too low. The layer's copies are spectators, and whatever the equation names is added to them. Every structure has that same count, which stay whole on the slab but are arranged anew, and its energy is taken against the layer alone, as its own search arranged it, which needn't be the lowest way. What is added can squeeze the spectators into the rest of a small cell, which can cost more than on a wide face at this coverage. Only a metal atom that is added, bare or in a complex, may bond to spectators, and not if one of its ligands is their like. Any other bond to one counts as another species, and so as another step. Whether such a layer would form, or last at a process's temperature, isn't tested here. Each reactant and product is at its lowest found, in a cell of its own with the whole layer. But SiH2I2* was sought by landing the free molecule, so a lower form may lie behind a barrier. A path may pass through such a form, and the values still count from the given one.", "the_layer_alone_in_rev-vdW-DF2": {"copies_by_their_bonds": {"C to 1 Si": 6}}, "search": "The learned potential PET-MAD began 18 scans and 40 guesses with the bonds half made, tried tops in 64 further arrangements of the spectators, and refined the lowest. DFT tried 3 of its lowest paths, and a lower one may exist. Moves between sites, of the spectators too, are taken to be faster than the step.", "known_errors": ["Against 15 barriers of small molecules on Ru, Rh, Ir and NiAl, derived from measurements (three are those of functionals that match molecular beams, one of them RPBE), the mean absolute error was 0.41 eV (46% of the mean size) in rev-vdW-DF2, 0.50 (55%) in r²SCAN+rVV10, 0.35 (39%) in optB88-vdW and 0.16 (18%) in RPBE. On average rev-vdW-DF2 put the 7 from the gas 0.56 eV (77%) too low, the 5 splittings on the surface 0.29 eV (31%) too low and the 3 recombinations 0.28 eV (22%) too high. In rev-vdW-DF2, 29 differences between them of over 0.2 eV (0.87 on average) were 58% off, and 86% had the right sign. So rev-vdW-DF2 missed our pass mark (0.2 eV and 25%, with differences under 50% off and 85% right in sign). RPBE met it. Trends between faces are barely tested. No measured case had a halogen, a precursor or a large ligand, or was on Mo or a silicide.", "That check is of clean faces. Among spectators only two values were checked, water's binding among O on Ru and CO's barrier to burning among O on Rh (with 0.44 of a layer, against the measured 0.5), and the mean absolute error was 0.18 eV (20% of the mean size) in rev-vdW-DF2, 0.33 (37%) in r²SCAN+rVV10, 0.18 (21%) in optB88-vdW and 0.27 (30%) in RPBE. These are too few for a pass.", "A lower arrangement may exist. A fragment that is no step's reactant has seldom had such a start.", "Of 161 random states and tops on covered faces, a search twice as long from another seed found one lower by over 0.1 eV for 29 (18%), by 1.12 eV at most, and only a higher one for 25. It found one for 1 of the 2 that had none.", "In 14 random cases with no spin in the narrower cells, VASP's r²SCAN+rVV10 gave the saddles' heights over their two ends within 0.008 eV of this program's on average (1.0% of their mean size), and 0.04 eV at worst."], "outcome": "The top is a saddle that was converged on DFT's forces, with a negative curvature along its mode. DFT relaxations from its two sides gave the structures before and after it. Those could stop at 0.05 eV/Å, so either may be a shelf and no true minimum.", "top_above_the_reactants_eV": {"covered": {"rev-vdW-DF2": 0.12, "r²SCAN+rVV10": 0.11, "optB88-vdW": 0.19, "RPBE": 0.35, "range": "0.24 eV, 125% of their mean size (0.08 eV without RPBE)"}, "clean": {"rev-vdW-DF2": 0.1, "r²SCAN+rVV10": 0.08, "optB88-vdW": 0.15, "RPBE": 0.14}}, "top_above_the_free_molecule_eV": {"covered": {"rev-vdW-DF2": -0.46, "r²SCAN+rVV10": -0.51, "optB88-vdW": -0.52, "RPBE": 0.7, "range": "1.22 eV, 223% of their mean size (0.06 eV without RPBE)", "signs": "differ, but only by RPBE's"}, "clean": {"rev-vdW-DF2": -0.48, "r²SCAN+rVV10": -0.56, "optB88-vdW": -0.52, "RPBE": 0.42}}, "top_above_the_products_eV": {"covered": {"rev-vdW-DF2": 1.7, "r²SCAN+rVV10": 1.94, "optB88-vdW": 1.71, "RPBE": 1.88, "range": "0.24 eV, 13% of their mean size (0.24 eV without RPBE)"}, "clean": {"rev-vdW-DF2": 1.57, "r²SCAN+rVV10": 1.81, "optB88-vdW": 1.58, "RPBE": 1.7}}, "reaction_energy_eV": {"covered": {"rev-vdW-DF2": -1.58, "r²SCAN+rVV10": -1.83, "optB88-vdW": -1.52, "RPBE": -1.53, "range": "0.31 eV, 19% of their mean size (0.31 eV without RPBE)", "signs": "agree"}, "clean": {"rev-vdW-DF2": -1.48, "r²SCAN+rVV10": -1.73, "optB88-vdW": -1.43, "RPBE": -1.57}}, "rise_of_the_top_from_the_clean_face_eV": {"rev-vdW-DF2": 0.02, "r²SCAN+rVV10": 0.06, "optB88-vdW": -0.01, "RPBE": 0.27, "range": "0.28 eV, of values near zero (0.07 eV without RPBE)", "signs": "too near zero to tell"}, "rates": {"about": "By transition-state theory, at kT/h over the highest in free energy of the top and the two sides, with no tunnelling, diffusion or count of equivalent paths. Where two fragments meet, a constant is per site, and is to be multiplied by both coverages. The adsorbate's atoms vibrate harmonically on a rigid slab, with imaginary modes and those under 50 cm⁻¹ raised to that, which understates the entropy of what is loosely bound. They leave out the layer's own vibrations and the entropy of its arrangements.", "°C": [200, 300, 400], "forward": {"rev-vdW-DF2_zero_point_change_to_the_top_eV": -0.05, "rev-vdW-DF2_prefactor_over_the_top_at_300_°C_per_s": "2.4e+12", "log10_rate_constant_per_s": {"rev-vdW-DF2": [11.6, 11.8, 11.9], "r²SCAN+rVV10": [11.7, 11.8, 11.9], "optB88-vdW": [10.8, 11.1, 11.3], "RPBE": [9.1, 9.7, 10.1], "range": [2.6, 2.1, 1.8], "range_without_RPBE": [0.9, 0.7, 0.6]}}, "backward": {"rev-vdW-DF2_zero_point_change_to_the_top_eV": -0.04, "rev-vdW-DF2_prefactor_over_the_top_at_300_°C_per_s": "4.1e+12", "log10_rate_constant_per_s": {"rev-vdW-DF2": [-5.1, -2.0, 0.2], "r²SCAN+rVV10": [-7.7, -4.1, -1.6], "optB88-vdW": [-5.3, -2.1, 0.1], "RPBE": [-7.1, -3.6, -1.2], "range": [2.6, 2.1, 1.8], "range_without_RPBE": [2.6, 2.1, 1.8]}}, "from_the_gas": {"about": "Of an ideal gas that is trapped at every collision, and then either leaves or takes this step, on 15 sites a nm². It assumes a free way to where the path begins, which may be a ready hole in the layer, so the real chance may be orders of magnitude lower.", "collisions_per_site_and_s_at_10_Pa": [4800.0, 4400.0, 4000.0], "log10_chance_per_collision_if_the_way_in_is_free": {"rev-vdW-DF2": [-0.2, -0.5, -0.9], "r²SCAN+rVV10": [-0.1, -0.3, -0.6], "optB88-vdW": [0.0, -0.2, -0.5], "RPBE": [-12.0, -10.5, -9.5], "range": [12.0, 10.3, 9.0], "range_without_RPBE": [0.2, 0.3, 0.4]}}}, "in_rev-vdW-DF2": {"apart": {"SiH2I2*": "it lies clear of the slab", "I*": "I to 1 Si", "SiH2I*": "Si to 1 Si"}, "along_the_path": {"before": {"eV_against_the_top_on_the_structures_mesh": -0.12, "parting_Si2–I5_Å": 2.48, "bonded": "it lies clear of the slab"}, "top": {"eV_against_the_top_on_the_structures_mesh": 0.0, "parting_Si2–I5_Å": 2.67, "bonded": "I to 1 Si"}, "after": {"eV_against_the_top_on_the_structures_mesh": -1.61, "parting_Si2–I5_Å": 5.56, "bonded": "Si to 1 Si; I to 1 Si"}}, "at_the_top": {"bonds_to_the_slab_Å": {"I5–Si(s)": [2.94]}, "own_bonds_Å": {"I1–Si2": 2.47, "Si2–H3": 1.48, "Si2–H4": 1.51, "Si2–I5": 2.67}, "bader_charge_e": -0.04, "bader_charges_e": {"I1": -0.48, "Si2": 1.99, "H3": -0.61, "H4": -0.57, "I5": -0.37}, "work_function_eV": {"the_layer_alone": 4.23, "with_it": 4.34}, "wavenumbers_cm-1": "101i 14 18 49 58 72 113 126 320 450 569 621 737 1938 2194", "to_the_nearest_spectators_Å": ["I5–H(l) 2.86", "I5–H(l) 2.95", "I1–H(l) 3.45"], "structure_Å": "I1 0.00 0.00 4.13; Si2 -1.33 0.23 2.06; H3 -2.04 -1.01 1.66; H4 -0.89 1.23 1.03; I5 -3.47 1.63 2.83; Si(s) -3.94 1.91 -0.06; H(l) -4.66 -0.93 2.37; H(l) -1.82 4.04 2.41; H(l) 2.83 0.74 2.29"}}, "notes": ["SiH2I2* is bound differently on the clean face (I to 1 Si), so the two faces' values are of unlike states.", "In RPBE the reactant lies above the free molecule at this structure, so barriers and rates from that state mean little there."], "run_times": ["a search for a fragment's layers with the learned potential PET-MAD (176 atoms): 6,573 s on 16 vCPUs (AMD EPYC).", "anneals by molecular dynamics, and relaxations with a learned potential, and not DFT (120 atoms): 118 s on one shared H100.", "relaxations with a learned potential, and not DFT (120 atoms): 1 s on one shared H100.", "rev-vdW-DF2 relaxation of a slab in our DFT code, 4 runs (120 atoms): 216 to 423 s each on 16 vCPUs (AMD EPYC).", "rev-vdW-DF2 single point on a slab in our DFT code, with a search for lower electronic states, 3 runs (120 to 125 atoms): 105 to 474 s each on 16 vCPUs (AMD EPYC, Intel Xeon).", "a search for a fragment's poses with the learned potential PET-MAD (101 atoms): 768 s on 16 vCPUs (AMD EPYC).", "a search for a step's saddles with the learned potential PET-MAD, 2 runs (101 to 125 atoms): 1,919 to 2,050 s each on 16 vCPUs (AMD EPYC).", "a search for a fragment's poses among spectators with the learned potential PET-MAD (125 atoms): 420 s on 16 vCPUs (AMD EPYC).", "rev-vdW-DF2 search for a saddle and its ends in our DFT code, with the learned potential PET-MAD choosing the steps (125 atoms): 1,485 s on 16 vCPUs (AMD EPYC).", "r²SCAN+rVV10 single point on a slab in our DFT code, with a search for lower electronic states, 2 runs (120 to 125 atoms): 239 to 311 s each on 16 vCPUs (AMD EPYC, Intel Xeon).", "optB88-vdW single point on a slab in our DFT code, with a search for lower electronic states, 2 runs (120 to 125 atoms): 60 to 70 s each on 16 vCPUs (AMD EPYC).", "RPBE single point on a slab in our DFT code, with a search for lower electronic states, 2 runs (120 to 125 atoms): 44 to 45 s each on 16 vCPUs (AMD EPYC, Intel Xeon).", "rev-vdW-DF2 force constants of an adsorbate by finite differences in our DFT code (125 atoms): 805 s on 16 vCPUs (Intel Xeon)."]}